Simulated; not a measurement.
{"formula": "MgNiSi2O6", "space_group": "C2/c", "property": "electric field gradients and quadrupole couplings", "method": {"name": "r²SCAN+U (U = 2.4 eV on Ni)", "program": "our DFT code", "known_error": "In our tests on 74 crystals, none a known magnet or with a U, 83 quadrupole couplings lay typically 10% from the measured ones, but small ones can be far off, and in four salts with nearly degenerate d orbitals Fe's Mössbauer splittings were mostly 1.6 to 3 times too large."}, "notes": ["The gradients are for atoms at rest. Vzz is the tensor's principal value of largest size. A coupling is the size of eQVzz/h, for the isotope's tabulated quadrupole moment Q (Stone, IAEA, INDC(NDS)-0833, 2021). A site's number counts its element's sites in the structure's order.", "The gradient at Ni is less sure than the known error says. In our repeats of gradients over 0.3 × 10²¹ V/m² that passed our other checks, our DFT code's and VASP's sizes differed by over a quarter at 17 of 48 sites of Ni and 12 of 44 of Ir, against 4% of all others.", "The gradients are those of the magnetic state, whose order, uneven filling of the orbitals or slight distortion can give a site a gradient or an asymmetry that the structure's symmetry forbids. Where it makes a site's atoms differ, the largest is given. An NQR line leaves out the hyperfine field of that order, which would split it.", "The remaining notes are on the crystal's structure and ground state.", "In our tests on oxides of divalent Mn or Ni, the gap in r²SCAN with a U was mostly too narrow, by up to 1.8 eV.", "r²SCAN+U can choose the wrong magnetic order, or give one to a crystal that really has none."], "caution": "Some of these results are doubtful; see the notes after them.", "values": {"sites": {"Mg": {"Vzz_1e21_V_per_m2": -2.6, "asymmetry": 0.11, "Vzz_axis": "towards a neighbouring O", "isotope": "25Mg", "quadrupole_coupling_size_MHz": 12.5, "highest_NQR_line_MHz": 3.75}, "Ni": {"Vzz_1e21_V_per_m2": -1.49, "asymmetry": 0.24, "isotope": "61Ni", "quadrupole_coupling_size_MHz": 5.82, "highest_NQR_line_MHz": 2.94}, "Si": {"Vzz_1e21_V_per_m2": -4.11, "asymmetry": 0.37}, "O1": {"Vzz_1e21_V_per_m2": 5.44, "asymmetry": 0.4, "isotope": "17O", "quadrupole_coupling_size_MHz": 3.37, "highest_NQR_line_MHz": 0.982}, "O2": {"Vzz_1e21_V_per_m2": 6.29, "asymmetry": 0.74, "isotope": "17O", "quadrupole_coupling_size_MHz": 3.9, "highest_NQR_line_MHz": 1.08}, "O3": {"Vzz_1e21_V_per_m2": -7.77, "asymmetry": 0.98, "isotope": "17O", "quadrupole_coupling_size_MHz": 4.81, "highest_NQR_line_MHz": 1.28}}}, "structure": {"cell": {"a": 9.393, "b": 8.787, "c": 4.976, "beta": 102.12}, "sites": [["Mg", "4e", 0, 0.2687, 0.25], ["Ni", "4e", 0, 0.9057, 0.25], ["Si", "8f", 0.2007, 0.4097, 0.7891], ["O", "8f", 0.1227, 0.0919, 0.1412], ["O", "8f", 0.121, 0.2656, 0.6328], ["O", "8f", 0.1463, 0.4408, 1.0835]], "relaxed_in": "r²SCAN+U (U = 2.4 eV on Ni)", "starting_structure": "a calculated one from the Materials Project"}, "ground_state": {"method": "r²SCAN+U", "program": "our DFT code", "energy_above_hull_meV_per_atom": 14, "magnetic_order": "antiferromagnetic"}, "notes_on_the_results": {"notes": ["Where the asymmetry is near 1, Vzz's sign and axis say little.", "The remaining notes are on the crystal's structure and ground state.", "The crystal's relaxation moved far from the starting structure."]}, "run_times": {"this_property": ["Our DFT code, r²SCAN+U single point with electric field gradients (40 atoms, 108 k-points, spin-polarised): 37 s on 16 vCPUs (AMD EPYC)."]}}